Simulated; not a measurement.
{"formula": "Nb2IrSe6", "space_group": "C2/m", "property": "electric field gradients and quadrupole couplings", "method": {"name": "r²SCAN+rVV10", "program": "dft", "known_error": "These runs use's own PAW data, which differ from the ground state's."}, "notes": ["The gradients are for atoms at rest. Vzz is the tensor's principal value of largest size. A coupling is the size of eQVzz/h, for the isotope's tabulated quadrupole moment Q (Stone, IAEA, INDC(NDS)-0833, 2021). A site's number counts its element's sites in the structure's order.", "Spin–orbit coupling is left out, which can move the gradients at and beside Ir. In our tests it moved some heavy elements' by next to nothing, and Bi's in Bi₂Se₃ by over half."], "caution": "Some of these results are doubtful; see the notes after them.", "values": {"sites": {"Ir": {"Vzz_1e21_V_per_m2": 8.32, "asymmetry": 0.57, "Vzz_axis": "at 81° to its shortest bond (to Se)", "isotope": "191Ir", "quadrupole_coupling_size_MHz": 164, "highest_NQR_line_MHz": 86.5}, "Nb": {"Vzz_1e21_V_per_m2": -8.85, "asymmetry": 0.52, "isotope": "93Nb", "quadrupole_coupling_size_MHz": 68.4, "highest_NQR_line_MHz": 11.2}, "Se1": {"Vzz_1e21_V_per_m2": 32.4, "asymmetry": 0.15}, "Se2": {"Vzz_1e21_V_per_m2": 4.36, "asymmetry": 0.74}, "Se3": {"Vzz_1e21_V_per_m2": -29.9, "asymmetry": 0.19}}}, "structure": {"cell": {"a": 12.918, "b": 3.533, "c": 10.111, "beta": 119.98}, "sites": [["Ir", "2a", 0, 0, 0], ["Nb", "4i", 0.3499, 0, 0.7004], ["Se", "4i", 0.011, 0, 0.7532], ["Se", "4i", 0.3229, 0, 0.415], ["Se", "4i", 0.3421, 0, 0.9398]], "relaxed_in": "r²SCAN+rVV10", "starting_structure": "a calculated one from the Alexandria database"}, "ground_state": {"method": "r²SCAN+rVV10", "program": "dft", "energy_above_hull_meV_per_atom": 85, "magnetic_order": "none"}, "notes_on_the_results": {"notes": ["By Löwdin's projections in the DFT code, Ir's d orbitals hold 7.89 electrons, and dxy + dx²−y² − (dxz + dyz)/2 − dz² is +0.02, with z along the axis of Vzz. These counts move charge from anions to cations, so they compare only between sites with like neighbours, and to about 0.03 electron. A positive imbalance makes Vzz more positive, but uneven p orbitals, which aren't counted, often outweigh it.", "The gradient at Ir is less sure than the known error says.", "At Nb, Se1, Se2 and Se3, a coarser mesh of k-points may change the gradient by up to a quarter, or by 0.04 × 10²¹ V/m² where it is small."]}, "run_times": {"this_property": ["r²SCAN+rVV10 single point with electric field gradients (9 atoms, 2,100 k-points): 3.3 min on 16 vCPUs (Intel Xeon).", "r²SCAN+rVV10 single point with electric field gradients on a coarser k-mesh as a check (9 atoms, 960 k-points): 2.0 min on 4 vCPUs (Intel Xeon).", "r²SCAN+rVV10 single point (9 atoms, 450 k-points): 17 s on 16 vCPUs (AMD EPYC).", "Together these used 65 vCPU-minutes."]}}